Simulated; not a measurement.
{"series": "β-Hydride elimination from OiPr in MCp2(OiPr)2, in the gas", "what_changes": "the central atom, M", "about": "These values are gathered from the members' own records, and the series may have further members that aren't given here. A pair of members is compared in the methods that have both. The methods disagree on it if two put it in opposite orders, each by more than any stated margin, and it's otherwise too close to tell if one is within that margin. Signs are counted likewise. A percentage is null where the mean size is within the margin. Agreement between methods doesn't show that they're right.", "quantities": [{"quantity": "the reaction's enthalpy at 298 K, in kJ/mol", "methods_and_checks": ["Single points, in Gaussian bases, on PBE0-D3(BJ) structures, with shared vibrational and spin–orbit terms. CCSD(T) is in a triple-zeta basis, with MP2's correction to quadruple zeta. A member may never have been made. The check that follows covers only the members that are marked as within it. On 16 measured enthalpies of reductive elimination (of H2, CH4, SiH4 or a halogen, mostly from groups 13 and 14), ωB97M-V is off by a mean of 11 kJ/mol (3.7%), and passes the marks that were set beforehand."], "members": [{"member": "TiCp2(OiPr)2", "ωB97M-V": 116.4, "PBE0-D3(BJ)": 123.1, "r²SCAN-D4": 133.1, "ωB97M(2)": 124.7}, {"member": "ZrCp2(OiPr)2", "ωB97M-V": 177.0, "PBE0-D3(BJ)": 176.1, "r²SCAN-D4": 179.4, "ωB97M(2)": 179.1}, {"member": "HfCp2(OiPr)2", "ωB97M-V": 175.2, "PBE0-D3(BJ)": 173.9, "r²SCAN-D4": 175.6, "ωB97M(2)": 175.6}], "agreement": {"margin": 4.0, "all methods": {"on_each_member's_sign": {"agree": 3, "disagree": 0}, "on_each_pair's_order": {"agree": 2, "disagree": 0, "too_close_to_tell": 1}}, "PBE0-D3(BJ) against ωB97M-V": {"on_each_member's_sign": {"agree": 3, "disagree": 0}, "on_each_pair's_order": {"agree": 2, "disagree": 0, "too_close_to_tell": 1}, "mean_difference": 1.5, "mean_absolute_difference_as_percent_of_the_mean_size": 1.9, "mean_absolute_difference_in_changes_between_members_as_percent_of_their_mean_size": 13.2}, "r²SCAN-D4 against ωB97M-V": {"on_each_member's_sign": {"agree": 3, "disagree": 0}, "on_each_pair's_order": {"agree": 2, "disagree": 0, "too_close_to_tell": 1}, "mean_difference": 6.5, "mean_absolute_difference_as_percent_of_the_mean_size": 4.2, "mean_absolute_difference_in_changes_between_members_as_percent_of_their_mean_size": 26.9}, "ωB97M(2) against ωB97M-V": {"on_each_member's_sign": {"agree": 3, "disagree": 0}, "on_each_pair's_order": {"agree": 2, "disagree": 0, "too_close_to_tell": 1}, "mean_difference": 3.6, "mean_absolute_difference_as_percent_of_the_mean_size": 2.3, "mean_absolute_difference_in_changes_between_members_as_percent_of_their_mean_size": 13.0}}}, {"quantity": "the saddle point's enthalpy over the separate reactants at 298 K, in kJ/mol", "methods_and_checks": ["Single points, in Gaussian bases, on PBE0-D3(BJ) structures, with shared vibrational and spin–orbit terms. CCSD(T) is in a triple-zeta basis, with MP2's correction to quadruple zeta. A member may never have been made. The check that follows covers only the members that are marked as within it. A check on 9 measured activation energies (of β-hydride elimination from alkyls of B, Al and Ga, and of the decay of SiH4, Si2H6 and GeH4) missed its marks, as only 5 gave a saddle in PBE0. With ωB97M-V added for such saddles, 9 of the same cases give one, and ωB97M-V is off by a mean of 10 kJ/mol (6.3%), and most on Si2H6, whose saddle lies under its products. Its changes between like molecules are 83% off, and too few are clear for a verdict."], "members": [{"member": "TiCp2(OiPr)2", "ωB97M-V": 206.6, "PBE0-D3(BJ)": 194.2, "r²SCAN-D4": 188.3, "ωB97M(2)": 196.4}, {"member": "ZrCp2(OiPr)2", "ωB97M-V": 199.5, "PBE0-D3(BJ)": 196.6, "r²SCAN-D4": 192.7, "ωB97M(2)": 201.7}, {"member": "HfCp2(OiPr)2", "ωB97M-V": 210.6, "PBE0-D3(BJ)": 205.8, "r²SCAN-D4": 202.6, "ωB97M(2)": 209.8}], "agreement": {"margin": 4.0, "all methods": {"on_each_member's_sign": {"agree": 3, "disagree": 0}, "on_each_pair's_order": {"agree": 1, "disagree": 1, "too_close_to_tell": 1}}, "PBE0-D3(BJ) against ωB97M-V": {"on_each_member's_sign": {"agree": 3, "disagree": 0}, "on_each_pair's_order": {"agree": 1, "disagree": 0, "too_close_to_tell": 2}, "mean_difference": -6.7, "mean_absolute_difference_as_percent_of_the_mean_size": 3.3, "mean_absolute_difference_in_changes_between_members_as_percent_of_their_mean_size": 85.6}, "r²SCAN-D4 against ωB97M-V": {"on_each_member's_sign": {"agree": 3, "disagree": 0}, "on_each_pair's_order": {"agree": 1, "disagree": 1, "too_close_to_tell": 1}, "mean_difference": -11.0, "mean_absolute_difference_as_percent_of_the_mean_size": 5.4, "mean_absolute_difference_in_changes_between_members_as_percent_of_their_mean_size": 103.6}, "ωB97M(2) against ωB97M-V": {"on_each_member's_sign": {"agree": 3, "disagree": 0}, "on_each_pair's_order": {"agree": 1, "disagree": 1, "too_close_to_tell": 1}, "mean_difference": -2.93, "mean_absolute_difference_as_percent_of_the_mean_size": 2.1, "mean_absolute_difference_in_changes_between_members_as_percent_of_their_mean_size": 111.7}}}]}